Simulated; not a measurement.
{"formula": "Na3AmBr6", "space_group": "R3", "property": "magnetic ground state among collinear orders", "method": {"name": "r²SCAN+rVV10", "program": "dft", "known_error": "On compounds of Ce, Yb and the actinides in our tests, it told rightly whether a magnet has a net moment or is an antiferromagnet in 29 of 41, and gave moments to 30 of 43 that have no magnetic order."}, "notes": ["The moments are spins alone, and a site's is that within a sphere whose radius is about 0.4 of its atom's shortest bond.", "The values with spin–orbit coupling rest on a further run, with no atom moved and the spins started along c. All the others leave it out.", "Nearly all the compounds of Am from which the hull is built are copies of like elements' compounds, so a missing competing phase is likelier than usual.", "A partly filled 5f shell has several states in r²SCAN, and a calculation can end in one that is up to 0.1 eV per atom above the lowest, with another gap and another ranking of the magnetic orders. In our tests against measurement, r²SCAN bound trivalent americium too weakly, by about 0.8 eV for each Am atom, and tetravalent by 0.4. So it can make americium divalent where it really isn't.", "The moments on americium are the spins alone, without the orbital moment. In trivalent americium, the usual kind, the orbital moment cancels the spin, so americium may really have no moment.", "r²SCAN puts the filled 5f levels of americium too high and the empty ones too low, so the real gap may be much wider than r²SCAN's, as it was by 1.5 to 2 eV in our tests of three dioxides.", "The ground state's two gaps alone don't show whether spin–orbit coupling has inverted the bands.", "With spin–orbit coupling a gap in r²SCAN+rVV10 is usually too narrow, unless the bands are inverted, so it needn't be nearer the real one than the gap without."], "caution": "Some of these results are doubtful; see the notes after them.", "values": {"magnetic_order": "ferromagnetic", "kind_of_order_is_decided_in_this_method": false, "net_moment_μB_per_formula_unit": 6.0, "magnetisation_T": 0.23, "site_moments_μB": {"Am": 5.85}, "with_spin_orbit": {"sizes_of_spin_moments_μB": {"Am": 5.67}, "net_spin_moment_μB_per_formula_unit": 5.85}, "without_it_on_the_same_k_points": {"sizes_of_spin_moments_μB": {"Am": 5.85}, "net_spin_moment_μB_per_formula_unit": 6.0}, "list_of_orders_from_another_structure_or_filling": [{"order": "parallel spins", "energy_meV_per_magnetic_atom": 0}, {"order": "spins opposed in all of the Am–Am pairs at 7.21 Å, none at 7.32 Å and none at 7.83 Å", "energy_meV_per_magnetic_atom": 0.1}, {"order": "spins opposed in all of the Am–Am pairs at 7.21 Å, all at 7.32 Å and none at 7.83 Å", "energy_meV_per_magnetic_atom": 0.2}, {"order": "spins opposed in none of the Am–Am pairs at 7.21 Å, none at 7.32 Å and all at 7.83 Å", "energy_meV_per_magnetic_atom": 0.2}]}, "structure": {"cell": {"a": 7.292, "c": 19.988}, "sites": [["Na", "3a", 0, 0, 0], ["Na", "3a", 0, 0, 0.1936], ["Na", "3a", 0, 0, 0.494], ["Am", "3a", 0, 0, 0.6869], ["Br", "9b", 0.0274, 0.3451, 0.7628], ["Br", "9b", 0.0256, 0.6641, 0.2625]], "relaxed_in": "r²SCAN+rVV10", "starting_structure": "a guess, made by putting other elements into another crystal's structure, with its cell estimated from like compounds, by learned potentials and a fit to DFT's volumes"}, "ground_state": {"method": "r²SCAN+rVV10", "program": "dft", "energy_above_hull_meV_per_atom": 26}, "notes_on_the_results": {"notes": ["By their coarse meshes of k-points, the list's energies can be several meV off.", "The runs in the list of orders had another structure, spin state or filling of the orbitals than the ground state, so their energies don't measure the coupling of its spins.", "The magnetic order is undecided, since the lowest states are too close to rank with confidence. One of them has opposed spins and no net moment, and the values are for another. The spins lie 7.2 Å or more apart and hardly couple, so they would be paramagnetic at all but the lowest temperatures.", "This is the lowest state found from 11 collinear starts. The list's distances and energies, per Am, are from rougher runs with fewer k-points, on one structure close to the final one. With the two compared states relaxed and with the full k-points, the best other state lies 0.3 meV per Am higher. In the rougher runs, an opposed order at +0.5 meV per Am has a gap in r²SCAN+rVV10 that is 0.07 eV wider than parallel spins'. The list leaves out further states, from +0.5 up.", "Parallel spins gain 161 meV per Am on leaving the crystal's symmetry, under which the electrons share a degenerate level's orbitals equally. That comes from filling some of those orbitals rather than others, together with the distortion, and mostly from the filling if the atoms hardly move.", "Spin–orbit coupling, which the search of orders leaves out, splits an f shell's levels by itself, so the real crystal may gain nothing by distorting.", "A distortion to a lower symmetry strains the crystal by up to 1.4% and shifts atoms by up to 0.05 Å, which is averaged out in the structure that is given."]}}